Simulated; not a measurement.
{"film": "amorphous In–Zn oxide (In:Zn = 1:3)", "defect": "one H in an oxygen vacancy", "method": "Plane-wave PAW DFT in VASP 6.6.1, with the potentials In_d, Ga_d_GW, Zn, O and H, at 450 eV, in a periodic amorphous cell of about 72 metal atoms, made self-consistent at the one k-point (¼, ¼, ¼). Each run begins with a rough one in PBEsol, which in a charged cell gives a BRMIX warning, as it starts from neutral atoms. Every run is a single point at a structure that r²SCAN relaxed in our DFT code, in a cell that a learned potential had quenched. A defect's structure is a minimum from a search about one site. It needn't be the lowest there, nor its charge the stable one. The cell has one defect for about 100 O, and a uniform background cancels any charge. Its O are matched to the perfect film's by the least movement, which also names any vacant site, and a distance from the defect is from the nearest of that site and its H. r²SCAN and LAK are meta-GGAs, and HSE06 is a screened hybrid. A quadrupole coupling, as NMR sees it, is C_Q = eQV_zz/h, where V_zz is the largest principal value in size of the electric field gradient at the nucleus, with the atoms at rest and no spin. η is that tensor's asymmetry, from 0 to 1, and near 1 the sign of C_Q means little. Q is 2.85783 for ²H, −25.58 for ¹⁷O, 772 for ¹¹⁵In, 107 for ⁷¹Ga and 122 for ⁶⁷Zn, in mb (Pyykkö, Mol. Phys. 116, 1328, 2018), the last good to 8%. The cores are frozen, so their polarisation is left out. The atoms described are any H, any hydroxyl's O, the nearest metal to any H on metal and, where electrons are trapped, the nearby metal or pair of metals whose spheres gain most s electrons in r²SCAN. Beside an H, those must also match the metals that hold the electrons in our DFT code. If that leaves no O or no metal, the most changed one is added, which is that within 4 Å whose 1s level the defect moves most, up or down. In, Ga and Zn count as bonded to O within 2.65, 2.35 and 2.5 Å, and to H within 2.45, 2.2 and 2.25, and H to O within 1.3.", "film's_making": "The film is modelled by 7 cubic, periodic and stoichiometric cells of 153 atoms, with no surface and no hydrogen of their own. A learned potential cooled each from a melt, at 30 K/ps from 1,900 to 700 K, at no pressure. Most compositions were cooled more slowly, but those like this one then tend to crystallise. 3 more of this film's cells were dropped for beginning to crystallise. r²SCAN relaxed the cells to zero pressure, though a cube keeps a shear stress of about 1 GPa, and aged them: it put a vacancy (neutral, and +2) or a proton at each O, or a hydride beside each metal atom, relaxed, undid that and relaxed again, and kept any form that was over 0.04 eV lower with no O–O or metal–metal bond. A wider search can still find lower ones. A sputtered or ALD film isn't made so, and its structure may differ.", "known_errors": "Against PySCF's r²SCAN with all electrons in 11 small molecules, the gradients at In, Ga and Zn were on average 10 to 12% too small with the usual potentials, and 2 to 4% with semicore ones, which free the next s and p shells. With either they were about 4% too small at O, and 3% too large at H. In four cells of amorphous InGaZnO₄, semicore potentials raised In's by 10%, Ga's by 9% and Zn's by 4%. No value here is corrected for that. In five defects' cells with the usual potentials, a cutoff of 600 eV or four k-points moved an element's in r²SCAN by under 1% on average. No larger cell was tried, and no second code has repeated a film.", "lab_check": "Against seven measured couplings of Zn, Ga and O in crystalline oxides and hydroxides, r²SCAN's median miss was 20%, which misses our bar of 15%, LAK's 20% and HSE06's 18%. r²SCAN's were 20 to 26% too small at three Ga, 43% at the one Zn, and up to 17% too large at three O. With semicore potentials, which we tried afterwards, its median miss was 18%. We found none at In or H, or in a film.", "series": "Quadrupole couplings: single H atoms in oxygen vacancies in amorphous In–Zn oxide (In:Zn = 1:3)", "cell": {"name": "cell 4, site 100", "atoms_with_no_defect": "In18 Zn54 O81", "side_Å": 12.36, "film's_density_g/cm³": 6.03}, "charge": "+1", "hydrogen_is": "H on metal", "metals_about_the_vacant_site_in_the_perfect_film": "InZn3", "atoms_within_4_Å_of_the_defect_or_described_below,_by_their_numbers_in_this_cell,_xyz_in_Å": "the vacant site: 0.28 0.39 -0.21; H 152: 0.00 0.00 0.00; Zn 49: -1.66 0.13 0.27; Zn 63: 0.64 -1.58 -0.24; In 10: 0.87 0.79 -2.53; Zn 18: 1.93 2.03 0.49; O 96: 1.85 -0.96 -1.78; O 120: 2.24 2.05 -1.42; O 132: 0.11 -1.32 2.58; O 144: 1.08 1.81 2.25; O 84: -2.14 2.03 0.54; O 108: -0.87 2.16 -2.39; O 131: -0.59 -2.81 -1.03; O 91: -2.73 -0.25 -1.35; O 76: -2.51 -1.49 1.14; Zn 36: -0.88 2.30 2.06; O 89: 2.07 -2.65 0.61; Zn 52: 0.78 0.24 3.36; Zn 64: -1.98 0.55 -3.01; O 110: -0.39 -0.61 -3.64; In 17: -2.65 -2.35 -0.87; O 113: -2.02 0.91 2.91; Zn 26: 1.91 -2.08 2.52; Zn 68: 3.93 0.90 -1.52; O 123: 1.51 4.00 0.69; Zn 39: 3.27 -2.13 -0.81; In 0: -1.87 -1.50 3.19", "nuclei": [{"nucleus": "²H of atom 152", "is": "an H on metal", "neighbours_(and_how_many_O_each_metal_has)": "Zn at 1.68 Å (3 O), Zn at 1.72 Å (3 O); nearest O at 2.74 and 2.90 Å", "C_Q_MHz": {"r²SCAN": 0.049, "LAK": 0.05, "HSE06": 0.05}, "η": {"r²SCAN": 0.6, "LAK": 0.6, "HSE06": 0.62}}, {"nucleus": "¹⁷O of atom 96", "is": "the most changed O within 4 Å", "neighbours_(and_how_many_O_each_metal_has)": "Zn at 2.06 Å (3 O), Zn at 2.08 Å (4 O), Zn at 2.09 Å (5 O), In at 2.14 Å (5 O)", "from_the_defect_Å": 2.6, "in_the_perfect_film": "Zn at 1.99 Å (5 O), Zn at 2.04 Å (4 O), Zn at 2.08 Å (4 O), In at 2.19 Å (6 O)", "moved_from_there_Å": 0.17, "in_the_perfect_film_in_r²SCAN": {"C_Q_MHz": 4.27, "η": 0.58}, "C_Q_MHz": {"r²SCAN": 5.04, "LAK": 4.79, "HSE06": 5.22}, "η": {"r²SCAN": 0.53, "LAK": 0.54, "HSE06": 0.56}}, {"nucleus": "⁶⁷Zn of atom 49", "is": "the nearest metal to an H on metal", "neighbours": "O at 1.97, 1.98 and 2.03 Å; H at 1.68 Å; nearest metal Zn at 2.91 Å", "from_the_defect_Å": 1.68, "in_the_perfect_film": "O at 1.97, 1.98, 1.99 and 2.07 Å; nearest metal Zn at 2.85 Å", "moved_from_there_Å": 0.13, "in_the_perfect_film_in_r²SCAN": {"C_Q_MHz": 13.1, "η": 0.71}, "C_Q_MHz": {"r²SCAN": 12.1, "LAK": 12.4, "HSE06": 12.5}, "η": {"r²SCAN": 0.35, "LAK": 0.33, "HSE06": 0.33}}], "other_atoms_within_4_Å": {"columns": "the atom (and its neighbours), its distance from the defect in Å, C_Q in MHz in the perfect film in r²SCAN, the same here in r²SCAN, LAK and HSE06, and η here in r²SCAN", "rows": ["Zn 63 (3 O and 1 H, was 4 O) 1.72 19.8 16.2 16.5 16.6 0.26", "In 10 (5 O, was 6 O) 2.42 130 309 306 325 0.03", "Zn 18 (4 O, was 5 O) 2.43 14.3 24.6 24.9 -25.8 0.99", "O 120 (In2Zn2, was In3Zn2) 2.83 1.05 1.56 1.47 1.61 0.41", "O 132 (InZn2) 2.90 3.68 3.91 3.60 4.11 0.61", "O 144 (InZn4) 2.95 1.28 1.64 1.55 1.64 0.86", "O 84 (InZn3) 3.00 1.28 -1.15 -1.01 -1.32 0.72", "O 108 (In2Zn2) 3.03 3.39 3.40 3.13 3.65 0.93", "O 131 (In2Zn2) 3.05 -0.97 -0.78 -0.69 -0.82 0.74", "O 91 (In2Zn2) 3.05 1.55 1.60 1.52 1.70 0.75", "O 76 (In3Zn) 3.13 3.19 3.12 2.86 3.29 0.23", "Zn 36 (4 O) 3.19 24.1 21.0 21.4 21.4 0.87", "O 89 (InZn3) 3.42 2.33 2.04 1.81 2.19 0.25", "Zn 52 (4 O) 3.46 40.9 41.1 41.7 41.6 0.40", "Zn 64 (4 O) 3.60 -16.4 -15.8 16.1 -16.6 1.00", "O 110 (In3Zn) 3.63 3.44 3.09 3.01 3.25 0.82", "In 17 (6 O) 3.65 135 -134 -132 -141 0.81", "O 113 (InZn3) 3.66 -1.36 -1.40 -1.40 -1.38 0.90", "Zn 26 (4 O) 3.78 -12.8 -12.5 -12.6 -13.1 0.50", "Zn 68 (4 O) 3.90 18.1 -16.1 -16.4 -16.5 0.91", "O 123 (In2Zn2) 3.91 3.01 3.63 3.34 3.88 0.46", "Zn 39 (4 O) 3.96 19.2 21.4 21.9 21.9 0.83", "In 0 (6 O) 3.99 112 114 114 119 0.34"]}, "run_times": ["r²SCAN ground state, with core levels and field gradients, in VASP, 2 runs (153 atoms): 417 to 563 s each on 16 vCPUs (AMD EPYC).", "LAK ground state, with core levels and field gradients, in VASP (153 atoms): 632 s on 16 vCPUs (AMD EPYC).", "HSE06 ground state, with core levels and field gradients, in VASP (153 atoms): 2,135 s on 16 vCPUs (AMD EPYC)."]}